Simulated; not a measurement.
{"formula": "KFe2Cl6", "space_group": "P-1", "property": "electric field gradients and quadrupole couplings", "method": {"name": "r²SCAN+U+rVV10 (U = 2.5 eV on Fe)", "program": "dft", "known_error": "In our tests on 74 crystals, none a known magnet or with a U, 83 quadrupole couplings lay typically 10% from the measured ones, but small ones can be far off, and in four salts with nearly degenerate d orbitals Fe's Mössbauer splittings were mostly 1.6 to 3 times too large."}, "notes": ["The gradients are for atoms at rest. Vzz is the tensor's principal value of largest size. A coupling is the size of eQVzz/h, for the isotope's tabulated quadrupole moment Q (Stone, IAEA, INDC(NDS)-0833, 2021). A site's number counts its element's sites in the structure's order.", "The gradients are those of the magnetic state, whose order, uneven filling of the orbitals or slight distortion can give a site a gradient or an asymmetry that the structure's symmetry forbids. Where it makes a site's atoms differ, the largest is given. An NQR line leaves out the hyperfine field of that order, which would split it.", "The remaining notes are on the crystal's structure and ground state.", "In our tests on five chlorides and bromides, the gap in r²SCAN with a U was up to 1.5 eV too narrow.", "r²SCAN+U+rVV10 can choose the wrong magnetic order, or give one to a crystal that really has none.", "With a U, an order of the d orbitals can distort a crystal far more than it really does."], "caution": "Some of these results are doubtful; see the notes after them.", "structure": {"cell": {"a": 5.745, "b": 8.898, "c": 9.522, "alpha": 81.73, "beta": 88.27, "gamma": 76.02}, "sites": [["K", "2i", 0.2468, 0.0736, 0.2807], ["Fe", "2i", 0.0333, 0.3328, 0.6336], ["Fe", "2i", 0.4942, 0.6629, 0.095], ["Cl", "2i", 0.0209, 0.6032, 0.6252], ["Cl", "2i", 0.1243, 0.3171, 0.8975], ["Cl", "2i", 0.2067, 0.0704, 0.6247], ["Cl", "2i", 0.2816, 0.8986, 0.0092], ["Cl", "2i", 0.388, 0.6842, 0.3347], ["Cl", "2i", 0.4795, 0.3989, 0.1472]], "relaxed_in": "r²SCAN+U+rVV10 (U = 2.5 eV on Fe)", "starting_structure": "a calculated one from the Alexandria database"}, "values": {"sites": {"K": {"Vzz_1e21_V_per_m2": -0.83, "asymmetry": 0.78, "isotope": "39K", "quadrupole_coupling_size_MHz": 1.21, "highest_NQR_line_MHz": 0.666}, "Fe1": {"Vzz_1e21_V_per_m2": 13.8, "asymmetry": 0.35}, "Fe2": {"Vzz_1e21_V_per_m2": -4.92, "asymmetry": 0.53}, "Cl1": {"Vzz_1e21_V_per_m2": -7.48, "asymmetry": 0.66, "Vzz_axis": "at 87° to its shortest bond (to Fe)", "isotope": "35Cl", "quadrupole_coupling_size_MHz": 14.8, "highest_NQR_line_MHz": 7.91}, "Cl2": {"Vzz_1e21_V_per_m2": 9.65, "asymmetry": 0.9, "Vzz_axis": "towards a neighbouring Fe", "isotope": "35Cl", "quadrupole_coupling_size_MHz": 19.1, "highest_NQR_line_MHz": 10.7}, "Cl3": {"Vzz_1e21_V_per_m2": 8.31, "asymmetry": 0.2, "Vzz_axis": "towards a neighbouring Fe", "isotope": "35Cl", "quadrupole_coupling_size_MHz": 16.4, "highest_NQR_line_MHz": 8.26}, "Cl4": {"Vzz_1e21_V_per_m2": 10.5, "asymmetry": 0.12, "Vzz_axis": "towards a neighbouring Fe", "isotope": "35Cl", "quadrupole_coupling_size_MHz": 20.8, "highest_NQR_line_MHz": 10.4}, "Cl5": {"Vzz_1e21_V_per_m2": -9.41, "asymmetry": 0.78, "Vzz_axis": "at 89° to its shortest bond (to Fe)", "isotope": "35Cl", "quadrupole_coupling_size_MHz": 18.6, "highest_NQR_line_MHz": 10.2}, "Cl6": {"Vzz_1e21_V_per_m2": -8.75, "asymmetry": 0.61, "Vzz_axis": "at 90° to its shortest bond (to Fe)", "isotope": "35Cl", "quadrupole_coupling_size_MHz": 17.3, "highest_NQR_line_MHz": 9.17}}}, "ground_state": {"method": "r²SCAN+U+rVV10", "program": "dft", "energy_above_hull_meV_per_atom": 61, "magnetic_order": "antiferromagnetic"}, "notes_on_the_results": {"notes": ["By Löwdin's projections, Cl2's p orbital along the axis of Vzz holds 1.75 electrons, and the two across it 1.89 each on average; Cl4's p orbital along the axis of Vzz holds 1.73 electrons, and the two across it 1.90 each on average; Cl5's p orbital along the axis of Vzz holds 1.94 electrons, and the two across it 1.82 each on average. These counts move charge from anions to cations, so they compare only between sites with like neighbours, and to about 0.03 electron. In our tests an imbalance of under 0.2 electron followed the gradient poorly.", "Where the asymmetry is near 1, Vzz's sign and axis say little.", "The remaining notes are on the crystal's structure and ground state.", "The crystal's relaxation began in space group C2/c with 18 atoms in the primitive cell, and didn't keep that symmetry.", "Against the structure on which the magnetic orders were first compared, the lowest one's relaxation strains the crystal by up to 8.9% and shifts atoms by up to 1.27 Å.", "The electrons with a U may settle in several states, and this is the lowest that a search found in this cell."]}, "run_times": {"this_property": ["r²SCAN+U+rVV10 single point with electric field gradients (36 atoms, 80 k-points, spin-polarised): 4.0 min on 16 vCPUs (Intel Xeon).", "r²SCAN+U+rVV10 single point (36 atoms, 80 k-points, spin-polarised): 3.2 min on 16 vCPUs (AMD EPYC).", "Together these used 1.9 vCPU-hours."]}}